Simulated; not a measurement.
{"formula": "Sc4IrPd2Zn", "space_group": "R-3m", "property": "optical response and colour of a metal", "method": {"name": "r²SCAN", "program": "dft", "known_error": "In our tests on 21 metals, its reflectance near 633 nm missed the measured one by 4 percentage points in the median, but by 19 to 28 in copper, TiN and AuAl₂, and in an earlier test by 38 in VN."}, "notes": ["The spectrum is that of independent particles, without local fields or spin–orbit coupling. The free electrons' damping isn't calculated, but taken as 0.1 eV. The transitions between bands are smeared by 0.1 eV, and their lifetimes, which would smooth peaks and dips, are left out.", "A reflectance is a flat surface's at normal incidence, and the colour is that of its mirror reflection in daylight. They and ε are means over polarisations. The film is free-standing and has that mean ε, and the sunlight is AM1.5G. The sphere is far smaller than the wavelength, and a value for a range is a mean over photon energy. The dip is the lowest clear local minimum from 390 to 750 nm, and its place is only rough.", "The lowest plasmon is taken as the first energy at which ε₁ rises through zero with an ε₂ under 2, or under 5 if that zero is sharp. The strongest peak of energy loss can lie far higher. Over 8 eV ε₁ often grazes zero, so the plasmon can be many eV wide, and another zero could have counted. Its energy hasn't been tested against measurement."], "values": {"unscreened_plasma_energy_of_free_electrons_eV": 4.57, "least_unscreened_plasma_energy_over_polarisations_eV": 4.5, "polarisation_of_plasmon_and_onset": "none, as they are those of the mean ε", "lowest_plasmon_eV": 12.57, "interband_onset_eV": null, "reflectance_percent": {"450 nm": 33, "550 nm": 44, "633 nm": 47, "650 nm": 48}, "permittivity_at_633_nm": {"ε1": -2.0, "ε2": 9.9}, "dip_in_reflectance": {"wavelength_nm": 410, "reflectance_percent": 30}, "interband_ε2": {"0.5 eV": 92, "0.75 eV": 47, "1 eV": 22, "1.25 eV": 14, "1.5 eV": 9.7, "2 eV": 9.8, "3 eV": 6.7, "5 eV": 11}, "plasmonic_quality_−ε1/ε2_at_633_nm": 0.2, "colour_CIELAB": {"L*": 72, "a*": 0, "b*": 12, "C*": 12}, "sunlight_absorbed_by_an_opaque_piece_percent": 41, "daylight_through_a_10_nm_film_percent": 43, "width_of_hyperbolic_range_eV": 0.0, "absorption_of_a_small_sphere_in_water_um2_per_um3": {"400 to 700 nm": 25, "700 to 1350 nm": 7.6}, "mean_interband_ε2_from_800_to_2500_nm": 31}, "structure": {"cell": {"a": 4.634, "c": 22.843}, "sites": [["Sc", "6c", 0, 0, 0.1212], ["Sc", "6c", 0, 0, 0.3719], ["Ir", "3a", 0, 0, 0], ["Pd", "6c", 0, 0, 0.2485], ["Zn", "3b", 0, 0, 0.5]], "relaxed_in": "r²SCAN", "starting_structure": "a calculated one from the Alexandria database"}, "ground_state": {"method": "r²SCAN", "program": "dft", "energy_above_hull_meV_per_atom": 4, "magnetic_order": "none"}, "notes_on_the_results": {"notes": ["The free electrons' plasma energy is 4.57 eV (4.5 across c and 4.7 along c). The mean ε₁ first rises through zero at 2.48 eV, but with an ε₂ of 8.1 that is too damped to count as a plasmon. The lowest zero that is sharp, or has little loss, is the plasmon at 12.57 eV.", "Up to 8 eV, the mean ε₂ of the transitions between bands has a local peak of 14 at 4.4 eV. It is already over 1 at 0.3 eV, the lowest energy that is looked at, so no onset is given. A clear window, in which it stays under 1 just above the plasmon, is looked for only where the plasmon lies under 5 eV.", "Between 0.5 and 5 eV, a small sphere of it in water absorbs with its most prominent peak at 2.65 eV, where its cross-section for each volume is 28 μm² per μm³ and ε is 1.1 + 7.1i for the polarisation that absorbs most. By 5 eV that cross-section has risen further, to 47. The sphere's plasmon needs ε₁ near −3.5 and a small ε₂.", "From 4.60 eV to 4.77 eV, ε₁ is negative for one polarisation and positive for another. But to count as hyperbolic it has to be larger in size than ε₂ in both, and no such range is 0.05 eV wide. Within that stretch it comes nearest at 4.68 eV, where ε is 0.16 + 12i across c and −0.95 + 14i along c."]}, "run_times": {"this_property": ["r²SCAN single point with independent-particle optics (8 atoms, 500 k-points, 134 bands, k·p interpolation between the k-points): 82 s on 4 vCPUs (AMD EPYC)."]}}